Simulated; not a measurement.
{"material": "P2₁/c MoO₂(10-1) on Cmcm ZrSi(001)", "family": "joints between two conductors", "design": {"substrate": "ZrSi", "film": "MoO2", "fit": 1}, "method": "One abrupt interface between two stoichiometric slabs in vacuum, at 0 K, with the film strained to the substrate. Indices are on the axes of each space group's standard setting. Each crystal was relaxed beforehand in r²SCAN+rVV10 in VASP. The learned potential PET-MAD ranked its faces and endings, and with D3 chose the arrangement, and but for magnetic metals and some other magnets set the film's thinning and inner displacements and each slab's far face, which DFT holds as they are. r²SCAN+rVV10 in our DFT code (PAW, 480 eV, dipole correction) relaxed up to 6 Å on each side of the interface, and the same atoms of each slab alone, for up to three pairs of endings. The values are those of the pair with the highest work of separation less the cost of its two cuts, which is the potential's less what the bare slabs gain in DFT.", "check_against_measurements": {"summary": "The works were compared with published values for 30 pairs. The 6 pairs of solid elements, whose values rest on estimated surface energies, were 0.27 J/m² off (root mean square), but the 24 of a metal on a carbide, nitride or boride, mostly measured as liquid drops and then raised by 28% (the median by which the solid metals' calculated surface energies exceed their liquids' measured surface tensions), were 1.3 J/m² too high on average, and their differences hardly beat predicting none (1.15 against 1.26 J/m²). The work functions of 41 faces, nearly all of elements, were 0.31 eV off, and 0.11 eV too low on average. Works between other compounds, and the distance, are unchecked. About a fifth of the library was added after this comparison: most of its magnets, ordered alloys and semimetals, every crystal of over 24 atoms, and those with Pr, Nd or a noble gas.", "properties": {"work of separation": {"bar": "missed, with an error in a change of 1.18 J/m², against a bar of 0.45 and 1.44 for predicting no change", "least_change_taken_as_resolved": "1.45 J/m²"}, "contact potential": {"bar": "missed, with an error in a change of 0.41 eV, against a bar of 0.30 and 0.82 for predicting no change", "least_change_taken_as_resolved": "0.45 eV"}}}, "warnings": ["MoO₂ is taken to have no magnetic order, and so has no spin here, whether or not r²SCAN would give it a moment.", "Nothing tests how far the two crystals would react in time, or whether this interface could be grown. Other faces, endings or oxygen contents can give very different values."], "caution": "Some of these results are doubtful; see the notes after them.", "substrate": {"formula": "ZrSi", "space_group": "Cmcm", "lattice_lengths_A": [3.763, 9.933, 3.751], "face": "(001)", "cells_in_the_ending": 1, "outer_planes_before_relaxing": "ZrSi, ZrSi at 1.9 Å", "on_the_relaxed_bare_face": "each element's outermost atom lies at a depth of 0.0 Å for Si and 0.2 Å for Zr", "bare_work_function_eV": 3.61}, "film": {"formula": "MoO2", "space_group": "P2_1/c", "lattice_lengths_A": [5.534, 4.865, 5.636], "face": "(10-1)", "cells_in_the_ending": 1, "outer_planes_before_relaxing": "O₂, Mo₂ at 1.1 Å, O₂ at 2.2 Å, O₂ at 2.5 Å (the cut goes through a plane of O₃, and leaves it partly filled, with O₂)", "on_the_relaxed_bare_face": "each element's outermost atom lies at a depth of 0.0 Å for O and 1.2 Å for Mo", "note": "The lattice lengths are the unstrained crystal's, and the bare levels the strained film's.", "bare_work_function_eV": 4.79}, "fit": "2 cells of MoO₂(10-1) on 3 of ZrSi(001), with [1-11] along [310], in 56.1 Å² and 102 atoms; the film is strained by +2.1% and +1.4% in the plane and −2.4% along its normal", "values": {"work_of_separation_J_per_m2": 2.53, "shortest_distance_across_A": 1.96, "contact_potential_eV": 1.18}, "standard_errors": {}, "definitions": {"work_of_separation_J_per_m2": "The energy to part the interface into two relaxed slabs, with the film still strained.", "shortest_distance_across_A": "The shortest distance between an atom of the substrate and one of the film.", "contact_potential_eV": "The film's work function less the substrate's, on the bare faces that join."}, "search": ["the learned potential PET-MAD, with D3's dispersion, relaxed 32 placings, and has a work of separation of 2.31 J/m² for this one", "ZrSi ends, before relaxing and in one cell of its face, in ZrSi, ZrSi at 1.9 Å", "MoO₂ ends, before relaxing and in one cell of its face, in O₂, Mo₂ at 1.1 Å, O₂ at 2.2 Å, O₂ at 2.5 Å (the cut goes through a plane of O₃, and leaves it partly filled, with O₂)"], "other_endings": [], "bonding": "shortest distance across 1.96 Å (O–Zr, the film's atom first); contacts within 1.17 times their covalent radii and 0.7 Å of both atoms' shortest: O–Zr 8.9 per nm² at 1.96–2.29 Å, Mo–Si 7.1 per nm² at 2.70–2.97 Å", "structure": {"cell_A": [[5.644, 4.966, 0.0], [-5.644, 4.966, 0.0], [0.0, 0.0, 38.4]], "symbols": "Zr Si Zr Si Zr Si Zr Si Zr Si Zr Si Zr Si Zr Si Zr Si Zr Si Zr Si Zr Si Zr Si Zr Si Zr Si Zr Si Zr Si Zr Si Zr Si Zr Si Zr Si O O Mo Mo O O O O Mo Mo O O O O Mo Mo O O O O Mo Mo O O O O Mo Mo O O O O Mo Mo O O O O Mo Mo O O O O Mo Mo O O O O Mo Mo O O O O Mo Mo O O", "substrate_atoms": 42, "positions_from_the_learned_potential_A": [[-0.0, 8.49, 7.13], [-0.0, 5.59, 6.94], [1.88, 6.41, 8.85], [-3.76, 4.2, 8.89], [0.0, 8.49, 10.75], [-0.0, 5.74, 10.75], [1.88, 6.41, 12.61], [-3.76, 4.19, 12.61], [0.0, 8.49, 14.48], [-0.01, 5.75, 14.48], [1.88, 6.4, 16.34], [-3.71, 4.18, 16.36], [-0.01, 8.57, 18.17], [0.04, 5.73, 18.33], [1.88, 3.53, 7.13], [-3.77, 5.59, 6.94], [-1.88, 6.41, 8.85], [3.76, 4.2, 8.89], [1.88, 3.52, 10.75], [-3.76, 5.74, 10.75], [-1.88, 6.41, 12.61], [3.76, 4.19, 12.61], [1.87, 3.52, 14.48], [-3.75, 5.74, 14.48], [-1.88, 6.4, 16.37], [3.72, 4.17, 16.34], [1.79, 3.49, 18.39], [-3.77, 5.62, 18.25], [-1.88, 3.53, 7.13], [3.76, 5.59, 6.94], [-0.0, 1.44, 8.85], [-0.0, 4.2, 8.89], [-1.88, 3.52, 10.75], [3.76, 5.74, 10.75], [0.0, 1.44, 12.61], [0.0, 4.19, 12.61], [-1.87, 3.52, 14.48], [3.75, 5.74, 14.47], [0.01, 1.42, 16.28], [-0.01, 4.21, 16.37], [-1.77, 3.5, 18.44], [3.77, 5.63, 18.2], [-0.27, 1.52, 31.46], [2.67, 5.92, 31.14], [1.11, 1.53, 30.16], [-1.51, 1.47, 30.0], [2.63, 7.58, 29.27], [-0.15, 2.65, 29.09], [-4.45, 5.08, 28.93], [4.14, 5.01, 28.79], [-3.14, 4.02, 27.8], [0.01, 9.04, 27.67], [-1.6, 3.09, 26.81], [1.32, 2.96, 26.65], [2.67, 5.48, 26.55], [-0.08, 0.6, 26.38], [-1.69, 1.59, 25.48], [1.47, 6.47, 25.31], [-0.14, 2.53, 24.46], [-2.87, 2.66, 24.32], [4.1, 5.14, 24.12], [-4.26, 5.02, 23.97], [-0.23, 3.98, 23.1], [2.91, 4.04, 22.96], [1.3, 2.99, 22.11], [-1.43, 2.88, 21.98], [-0.04, 0.34, 21.65], [2.79, 5.43, 21.48], [1.22, 1.59, 20.73], [-1.28, 1.52, 20.62], [-2.92, 2.66, 19.89], [0.0, 2.91, 19.64], [-0.27, 6.49, 31.46], [-2.98, 5.92, 31.14], [1.11, 6.49, 30.16], [-1.51, 6.43, 30.0], [2.63, 2.61, 29.27], [-0.15, 7.61, 29.09], [1.2, 5.08, 28.93], [-1.51, 5.01, 28.79], [2.51, 4.02, 27.8], [0.01, 4.07, 27.67], [-1.6, 8.05, 26.81], [1.32, 7.93, 26.65], [-2.97, 5.48, 26.55], [-0.08, 5.57, 26.38], [-1.69, 6.56, 25.48], [1.47, 1.5, 25.31], [-0.14, 7.51, 24.5], [2.75, 2.66, 24.33], [-1.53, 5.15, 24.11], [1.37, 5.02, 23.97], [-0.25, 8.93, 23.14], [-2.72, 4.06, 22.96], [1.31, 7.92, 22.22], [-1.44, 7.76, 22.1], [-0.05, 5.36, 21.66], [-2.84, 5.42, 21.47], [1.21, 6.64, 20.79], [-1.27, 6.54, 20.58], [2.81, 2.72, 19.94], [-0.02, 8.08, 20.06]], "relaxed_positions_A": [[-0.0, 8.49, 7.13], [-0.0, 5.59, 6.94], [1.88, 6.41, 8.85], [-3.76, 4.2, 8.89], [0.0, 8.49, 10.75], [-0.0, 5.74, 10.75], [1.88, 6.41, 12.61], [-3.76, 4.19, 12.61], [-0.0, 8.49, 14.48], [-0.01, 5.74, 14.49], [1.88, 6.38, 16.36], [-3.73, 4.15, 16.38], [-0.01, 8.52, 18.19], [0.02, 5.71, 18.36], [1.88, 3.53, 7.13], [-3.77, 5.59, 6.94], [-1.88, 6.41, 8.85], [3.76, 4.2, 8.89], [1.88, 3.52, 10.75], [-3.76, 5.74, 10.75], [-1.88, 6.41, 12.61], [3.76, 4.19, 12.61], [1.87, 3.52, 14.48], [-3.75, 5.72, 14.47], [-1.89, 6.38, 16.38], [3.72, 4.14, 16.36], [1.79, 3.49, 18.41], [-3.81, 5.6, 18.26], [-1.88, 3.53, 7.13], [3.76, 5.59, 6.94], [-0.0, 1.44, 8.85], [-0.0, 4.2, 8.89], [-1.88, 3.52, 10.75], [3.76, 5.74, 10.75], [0.0, 1.44, 12.61], [0.0, 4.19, 12.61], [-1.88, 3.52, 14.48], [3.75, 5.73, 14.47], [0.0, 1.42, 16.28], [-0.01, 4.19, 16.38], [-1.79, 3.5, 18.41], [3.79, 5.6, 18.22], [-0.26, 1.58, 31.53], [2.67, 5.98, 31.2], [1.11, 1.58, 30.22], [-1.5, 1.52, 30.07], [2.63, 7.63, 29.33], [-0.14, 2.7, 29.15], [-4.44, 5.14, 28.99], [4.14, 5.06, 28.85], [-3.13, 4.08, 27.87], [0.02, 9.09, 27.74], [-1.59, 3.14, 26.88], [1.32, 3.02, 26.72], [2.67, 5.53, 26.61], [-0.07, 0.66, 26.45], [-1.68, 1.65, 25.55], [1.47, 6.53, 25.38], [-0.14, 2.58, 24.52], [-2.86, 2.7, 24.37], [4.11, 5.17, 24.2], [-4.24, 5.06, 24.05], [-0.2, 4.02, 23.16], [2.91, 4.11, 23.0], [1.31, 3.05, 22.17], [-1.41, 2.93, 22.04], [-0.03, 0.42, 21.78], [2.84, 5.49, 21.58], [1.23, 1.61, 20.78], [-1.23, 1.55, 20.68], [-2.86, 2.66, 19.96], [0.01, 2.88, 19.67], [-0.26, 6.54, 31.53], [-2.97, 5.98, 31.2], [1.11, 6.55, 30.22], [-1.5, 6.49, 30.07], [2.63, 2.67, 29.33], [-0.14, 7.67, 29.15], [1.2, 5.14, 28.99], [-1.5, 5.06, 28.85], [2.51, 4.08, 27.87], [0.02, 4.13, 27.74], [-1.59, 8.11, 26.88], [1.32, 7.98, 26.72], [-2.97, 5.53, 26.61], [-0.07, 5.62, 26.45], [-1.68, 6.62, 25.55], [1.47, 1.56, 25.38], [-0.14, 7.55, 24.55], [2.76, 2.7, 24.38], [-1.5, 5.19, 24.18], [1.38, 5.06, 24.03], [-0.23, 9.0, 23.21], [-2.69, 4.13, 23.0], [1.34, 7.98, 22.3], [-1.43, 7.84, 22.15], [-0.03, 5.42, 21.69], [-2.82, 5.48, 21.55], [1.23, 6.72, 20.88], [-1.21, 6.64, 20.67], [2.8, 2.75, 20.01], [0.04, 8.17, 20.12]], "largest_force_eV_per_A": 0.077}, "notes_on_the_results": {"warnings": ["Alone, the slab of MoO₂ has rearranged, moving an atom of O by 1.2 Å. Its bare levels are that slab's, and the work is measured against it."]}, "run_times": ["structure search with the learned potential PET-MAD and D3 (102 atoms): 244 s on 16 vCPUs (AMD EPYC).", "r²SCAN+rVV10 relaxation of a slab in our DFT code, 3 runs (42 to 102 atoms): 17 to 124 s each on 16 vCPUs (AMD EPYC, Intel Xeon).", "r²SCAN+rVV10 single point of a slab in our DFT code, 3 runs (42 to 102 atoms): 11 to 136 s each on 16 vCPUs (AMD EPYC, Intel Xeon)."]}